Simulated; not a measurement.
{"formula": "MgCuSi2P4", "space_group": "I-4", "property": "band gap", "method": {"name": "HSE06, without phonons or spin–orbit coupling", "program": "dft", "known_error": "In our tests HSE06 closed several narrow gaps, of up to 0.3 eV, and an optical one of 0.75 eV. A zero can also be false where the real crystal has a lower symmetry."}, "caution": "Some of these results are doubtful; see the notes after them.", "structure": {"cell": {"a": 5.536, "c": 10.073}, "sites": [["Mg", "2a", 0, 0, 0], ["Cu", "2c", 0, 0.5, 0.25], ["Si", "2b", 0, 0, 0.5], ["Si", "2d", 0, 0.5, 0.75], ["P", "8g", 0.2267, 0.2343, 0.634]], "relaxed_in": "r²SCAN", "starting_structure": "a calculated one from the Open Quantum Materials Database"}, "values": {"band_gap_eV": 0.0, "sizes_of_the_largest_moments_within_atomic_spheres_μB": {"Cu": 0.26}}, "ground_state": {"method": "r²SCAN", "program": "dft", "energy_above_hull_meV_per_atom": 86, "band_gap_eV": 0.0, "magnetic_order": "ferromagnetic", "kind_of_order_is_decided_in_this_method": false}, "notes_on_the_results": {"notes": ["It isn't counted as a half-metal in HSE06: the majority spin has a gap of 1.66 eV, but the Fermi level lies at or beyond its lower edge.", "HSE06's run for the gap ends with other moments than the ground state's: the net moment per formula unit goes from 0.39 to 0.99 μB.", "The remaining notes are on the crystal's structure and ground state.", "The magnetic order is undecided, since the lowest states are too close to rank with confidence. DFT often gives a metal weak moments that the real one lacks, so this one's may not be real."]}, "run_times": {"this_property": ["HSE06 single point with band energies (8 atoms, 5×5×5 k-mesh, bands at 9 k-points, spin-polarised): 41 s on 16 vCPUs (AMD EPYC)."]}}